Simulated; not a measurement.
{"formula": "KNaLaTaO5", "space_group": "P4/nmm", "property": "lattice thermal conductivity", "of": {"temperature_K": 600}, "method": {"name": "the phonons' Boltzmann equation with three-phonon, four-phonon and isotope scattering, and wave-like tunnelling between branches, on forces from r²SCAN", "program": "The DFT code, phono3py 4.13 and FourPhonon 1.3, with our own scripts for the force constants", "known_error": "In our tests near 300 K, some in PBEsol, crystals that were too anharmonic for this method or had imaginary modes came out at 0.3 to 4 times the measured value."}, "notes": ["The crystal is taken as perfectly ordered, and any mixing of its elements on one kind of site, as in a solid solution, would usually lower the conductivity, and greatly if their masses differ widely.", "An element's sites are numbered in the order in which the structure lists them.", "Wavevectors q are in the reciprocal axes of the conventional cell.", "The values leave out spin–orbit coupling.", "The remaining notes are on the crystal's structure and ground state.", "In a wide-gap oxide of Ti, V, Nb, Ta, Mo or W, the gap in r²SCAN is typically 0 to 15% below the measured edge of absorption, by our tests."], "caution": "Some of these results are doubtful; see the notes after them.", "structure": {"origin_choice": 2, "cell": {"a": 5.801, "c": 8.272}, "sites": [["K", "2a", 0.75, 0.25, 0], ["Na", "2c", 0.25, 0.25, 0.2408], ["La", "2b", 0.75, 0.25, 0.5], ["Ta", "2c", 0.25, 0.25, 0.7463], ["O", "2c", 0.25, 0.25, 0.9684], ["O", "8j", 0.0218, 0.0218, 0.6763]], "relaxed_in": "r²SCAN", "starting_structure": "a calculated one from the Materials Project"}, "values": {"conductivity_W_per_m_K": null}, "ground_state": {"method": "r²SCAN", "program": "dft", "energy_above_hull_meV_per_atom": 0, "magnetic_order": "none"}, "notes_on_the_results": {"notes": ["The conductivity isn't settled, since at 600 K the calculated widths of its phonons are on average 8.4% of their frequencies, and we trust this perturbation theory only up to 8%. The fitted force constants give no imaginary phonon.", "The solution itself came to 1.55 W/(m K), as a mean over directions. That and the figures below may be far off, and count as no values. In our tests, crystals that were too anharmonic mostly came out at 0.4 to 0.9 times their measured conductivities, but CuI at 4 times. The force constants were fitted to the forces in 66 randomly displaced supercells, with Born charges found by perturbation theory with r²SCAN.", "By direction, the solution came to 1.71 W/(m K) in the plane of a and b, and 1.21 along c.", "The heat capacity is 2.52 MJ/(m³ K). In displacements as large as classical thermal motion's, the cubic forces are 22% of the harmonic ones. The strongest bonds set that figure, which says little of a loosely held atom. Over all the modes, most of which carry little heat, the phonons' widths are on average 8.4% of their frequencies. Four-phonon collisions make 18% of the scattering of those that carry the heat.", "Half of the heat is carried by phonons below 46 cm⁻¹, and nine tenths below 376, in a spectrum that reaches 854 and whose widest gap runs from 750 to 819. Half is carried by free paths of over 12 nm, in modes that hold 0.66% of the heat capacity. Half is carried by phonons that are faster than 2.3 km/s, and half by those that live longer than 4.4 ps. These medians follow whichever modes still carry the heat, so more scattering can raise them.", "By frequency, in steps of 100 cm⁻¹ from zero, the shares of the heat are 73, 9, 4, 5, 3 and 3%, with 3% above 600. By branch, counted from the lowest at each wavevector, the first 6 carry 20, 24, 20, 1, 5 and 2%, and the other 48 together 28%.", "These are the 8 modes with the largest shares of the heat on this mesh of 405 wavevectors, each with its number of equivalent wavevectors, its frequency, speed and lifetime, and their joint share: branch 3 at q = (1/9, 0, 0), ×4, 36 cm⁻¹, 5.4 km/s, 8.7 ps, 5.6%; branch 3 at q = (1/9, 0, 1/5), ×8, 47 cm⁻¹, 4.2 km/s, 5.2 ps, 4.2%; branch 2 at q = (1/9, 0, 0), ×4, 15 cm⁻¹, 2.4 km/s, 32 ps, 4.1%; branch 1 at q = (1/9, 0, 0), ×4, 14 cm⁻¹, 2.2 km/s, 32 ps, 3.5%; branch 2 at q = (1/9, 0, 1/5), ×8, 29 cm⁻¹, 2.7 km/s, 11 ps, 3.5%; branch 3 at q = (0, 0, 1/5), ×2, 37 cm⁻¹, 4.3 km/s, 11 ps, 3.0%; branch 1 at q = (1/9, 0, 1/5), ×8, 24 cm⁻¹, 2.2 km/s, 13 ps, 2.9%; branch 3 at q = (1/9, 1/9, 0), ×4, 44 cm⁻¹, 4.6 km/s, 6.3 ps, 2.7%. The modes nearest Γ also stand for the longer waves that the mesh misses, so their shares, and those of the lowest frequencies, depend on the mesh. The four-phonon rates are sampled at random, so the lifetime and share of a mode that is scattered mostly that way can be far off.", "It would be 20% higher without four-phonon scattering, the same with one isotope of each element, and the same by relaxation times. Tunnelling between modes gives 30% of it, or 0.46 W/(m K), which is left out of the shares of the heat above. Our own correction for the longest sound waves, which phono3py's mesh samples poorly, gives 11% of the conductivity. In grains of 100 nm, whose walls scatter every phonon, it is 1.37 W/(m K), or 88% as much. That includes 0.46 W/(m K) of tunnelling, which was calculated again with the walls' scattering added to the modes' widths. Of the heat in those grains, tunnelling aside, half is carried below 52 cm⁻¹ and nine tenths below 427, and the lowest three branches carry 57%. With tunnelling, the conductivity within such a grain is 1.52 W/(m K) along a, 1.52 along b and 1.05 along c. Tunnelling isn't calculated again for the mean values without four-phonon scattering and with one isotope of each element, but is held at 0.46 W/(m K).", "By the fitted force constants, the lowest optical mode at Γ is 67 cm⁻¹, moving the atoms mostly along c, with 90% of its kinetic energy on K; and the lowest mode of the waves that double the cell, at M, is 38 cm⁻¹, moving the atoms mostly along c, with 62% of its kinetic energy on K, 17% on O (11% on O2) and 12% on Ta. Under 40 cm⁻¹ the fit can be off by tens of cm⁻¹, and can hide a weak instability. A mode can be low because its atoms are heavy, so these shares needn't show which atom is held most loosely.", "At 600 K its phonons are strongly damped. Heat then also shifts their frequencies, which is left out, and can change the value by a third or more.", "A separate calculation of its harmonic spectrum, by frozen waves, found no imaginary mode at its own wavevectors."]}, "run_times": {"this_property": ["Drawing of randomly displaced supercells: 2 s on 4 vCPUs (AMD EPYC).", "r²SCAN single point, 62 runs: from 7 s (54 atoms, 6 k-points) to 34 s (90 atoms, 9 k-points) on 16 vCPUs, summing to 16 min.", "r²SCAN single point, 8 runs: from 19 s (72 atoms, 2 k-points) to 29 s (54 atoms, 4 k-points) on 4 vCPUs (AMD EPYC), summing to 3.1 min.", "r²SCAN DFPT permittivity and Born charges with their ground state (18 atoms, 36 k-points, further k-points of its own for the field's response): 8 s on 16 vCPUs (AMD EPYC).", "phono3py and FourPhonon, phonon Boltzmann transport with three-phonon scattering and randomly sampled four-phonon processes, after a fit of force constants to given forces (18 atoms, 405 three-phonon q-points): 3.3 min on 16 vCPUs (AMD EPYC).", "Together these used 5.3 vCPU-hours."]}}